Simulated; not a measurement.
{"formula": "CsTl2In3F12", "space_group": "R-3m", "property": "electric field gradients and quadrupole couplings", "method": {"name": "r²SCAN", "program": "dft", "known_error": "In our tests on 74 crystals, 83 quadrupole couplings of various elements lay typically 10% from the measured ones, and within 25% four times in five, though small ones can be far off."}, "notes": ["The gradients are for atoms at rest. Vzz is the tensor's principal value of largest size. A coupling is the size of eQVzz/h, for the isotope's tabulated quadrupole moment Q (Stone, IAEA, INDC(NDS)-0833, 2021). A site's number counts its element's sites in the structure's order.", "Spin–orbit coupling is left out, which can move the gradients at and beside Tl and In. In our tests it moved some heavy elements' by next to nothing, and Bi's in Bi₂Se₃ by over half.", "We haven't compared a gradient at Tl with measurement, so the known error doesn't cover it.", "The remaining notes are on the crystal's structure and ground state.", "Without spin–orbit coupling, the gap in r²SCAN of a halide of Tl or Pb is typically about 10% too narrow."], "values": {"sites": {"Cs": {"Vzz_1e21_V_per_m2": 5.04, "asymmetry": 0.0, "isotope": "133Cs", "quadrupole_coupling_size_MHz": 0.418, "highest_NQR_line_MHz": 0.09}, "Tl": {"Vzz_1e21_V_per_m2": -14.7, "asymmetry": 0.0}, "In": {"Vzz_1e21_V_per_m2": -9.7, "asymmetry": 0.25, "Vzz_axis": "towards a neighbouring F", "isotope": "115In", "quadrupole_coupling_size_MHz": 181, "highest_NQR_line_MHz": 30.0}, "F1": {"Vzz_1e21_V_per_m2": 10.4, "asymmetry": 0.23}, "F2": {"Vzz_1e21_V_per_m2": 10.2, "asymmetry": 0.07}}}, "structure": {"cell": {"a": 7.973, "c": 19.254}, "sites": [["Cs", "3a", 0, 0, 0], ["Tl", "6c", 0, 0, 0.3585], ["In", "9d", 0.5, 0, 0.5], ["F", "18h", 0.1232, 0.8768, 0.1448], ["F", "18h", 0.1327, 0.8673, 0.7307]], "relaxed_in": "r²SCAN", "starting_structure": "a calculated one from the Alexandria database"}, "ground_state": {"method": "r²SCAN", "program": "dft", "energy_above_hull_meV_per_atom": 19, "magnetic_order": "none"}, "notes_on_the_results": {"notes": ["By Löwdin's projections, In's p orbital along the axis of Vzz holds 0.33 electrons, and the two across it 0.32 each on average. These counts move charge from anions to cations, so they compare only between sites with like neighbours, and to about 0.03 electron. In our tests an imbalance of under 0.2 electron followed the gradient poorly."]}, "run_times": {"this_property": ["r²SCAN single point with electric field gradients (18 atoms, 5×5×5 k-mesh): 24 s on 4 vCPUs (Intel Xeon).", "r²SCAN single point (18 atoms, 5×5×5 k-mesh): 30 s on 4 vCPUs (Intel Xeon).", "Together these used 3.6 vCPU-minutes."]}}